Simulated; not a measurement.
{"formula": "LaNi2In2", "space_group": "C2/m", "property": "relaxed structure and formation energy", "method": {"name": "r²SCAN", "program": "dft", "known_error": "On alloys and other crystals with few anions or none in our tests, it missed measured formation enthalpies by 0.05 eV per atom and volumes by 1.5% on average. Its competing phases and elements may have used one too. Put on one zero, their energies agreed within 0.13 meV per atom in nine of ten, but about one magnetic run in fifty ended in another state."}, "notes": ["A learned potential took the relaxation's first steps, and DFT finished it. No distortion of lower symmetry was looked for, except any that an order of spins or orbitals brings, so the crystal may be unstable against one.", "The hull is built from a list of measured and predicted phases of these elements, in the same method. Most of those were relaxed by a learned potential and then loosely by DFT, which in a few left the potential's cell as it was.", "In our tests the cohesive energies of 22 transition metals missed by 0.4 eV per atom on average, and a compound carries its elements' errors in proportion.", "The states at the Fermi level are averaged over about 0.1 eV.", "The formation energy is relative to double hcp La, ferromagnetic fcc Ni and tetragonal In.", "Our list of phases has no other structure of this formula, so none was compared."], "values": {"formation_energy_eV_per_atom": -0.449, "energy_above_hull_meV_per_atom": 0, "cohesive_energy_eV_per_atom": 4.06, "band_gap_eV": 0.0, "states_at_fermi_level_per_eV_per_atom": 0.56, "unenhanced_sommerfeld_coefficient_mJ_per_K2_per_mol_of_atoms": 1.32, "density_g_per_cm3": 7.86, "volume_Å3_per_atom": 20.54, "magnetic_order": "none", "dimensions_of_bonding": 3, "is_polar": false, "nearest_neighbours_Å": {"Ni–Ni": 2.51, "Ni–In": 2.64, "La–Ni": 2.73}, "neighbours": {"La": "6 Ni (2 at 2.73 and 4 at 3.15 Å, the nearest two 180° apart) and 6 In (2 at 3.51 and 4 at 3.57 Å)", "Ni": "2 Ni at 2.51 Å, 4 In (2 at 2.64 and 2 at 2.66 Å) and 3 La (1 at 2.73 and 2 at 3.15 Å)", "In": "4 Ni (2 at 2.64 and 2 at 2.66 Å), 3 In (1 at 2.97 and 2 at 3.08 Å) and 3 La (1 at 3.51 and 2 at 3.57 Å)"}, "lowest_mixture_of_other_formulas": [{"formula": "La4Ni7In8", "space_group": "Cmmm", "share_of_atoms": 0.894, "formation_energy_eV_per_atom": -0.467, "structure_is_by_analogy": true}, {"formula": "LaNi5In", "space_group": "P6_3/mmc", "share_of_atoms": 0.082, "formation_energy_eV_per_atom": -0.263, "structure_is_from": "the Materials Project"}, {"formula": "NiIn", "space_group": "P6/mmm", "share_of_atoms": 0.024, "formation_energy_eV_per_atom": -0.222, "structure_is_from": "the Materials Project"}], "energy_above_that_mixture_meV_per_atom": -5}, "structure": {"cell": {"a": 9.748, "b": 4.313, "c": 5.02, "beta": 103.21}, "sites": [["La", "2a", 0, 0, 0], ["Ni", "4i", 0.2585, 0, 0.8759], ["In", "4i", 0.3436, 0, 0.4134]], "relaxed_in": "r²SCAN", "before_relaxation": {"source": "a calculated one from the Alexandria database", "space_group": "C2/m", "cell": {"a": 9.852, "b": 4.279, "c": 5.128, "beta": 103.85}, "sites": [["La", "2a", 0, 0, 0], ["Ni", "4i", 0.2664, 0, 0.8778], ["In", "4i", 0.3444, 0, 0.4137]]}}, "notes_on_the_results": {"notes": ["The relaxed crystal is itself among the listed phases, one from Alexandria.", "No lower state came from starting with parallel or opposed spins."]}, "run_times": {"relaxation_and_ground_state": ["The learned potential PET-OMat, first guess at the structure, which DFT may not use (5 atoms): 8 s on 4 vCPUs (Intel Xeon).", "r²SCAN single point, 10 runs: from 5 s (5 atoms, 360 k-points, light settings) to 40 s (5 atoms, 360 k-points, spin-polarised, light settings) on 4 vCPUs, summing to 2.7 min.", "r²SCAN single point (5 atoms, 360 k-points, spin-polarised, light settings): 4 s on 16 vCPUs (AMD EPYC).", "r²SCAN single point (5 atoms, 960 k-points): 3 s on one H100 GPU.", "r²SCAN relaxation (5 atoms, 360 k-points, 7 steps): 31 s on 4 vCPUs (Intel Xeon Platinum 8488C).", "r²SCAN single point with band energies (5 atoms, 480 k-points, bands at 655 k-points): 16 s on 4 vCPUs (AMD EPYC 9R45).", "Together these used 16 vCPU-minutes and 3 s of an H100."]}}